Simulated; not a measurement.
{"series": "Responses to fields and strains: HfO2 with 1 X on cation sites and 1 N on anion sites, in a cell of 32 formula units, stress-free", "what_changes": "the element X", "about": "These values are gathered from the members' own records, and the series may have further members that aren't given here. A pair of members is compared in the methods that have both. The methods disagree on it if two put it in opposite orders, each by more than any stated margin, and it's otherwise too close to tell if one is within that margin. Signs are counted likewise. A percentage is null where the mean size is within the margin. Agreement between methods doesn't show that they're right.", "quantities": [{"quantity": "the polar phase's mean static permittivity", "methods_and_checks": ["DFT, for one domain at 0 K, from structures that the learned potential PET-MAD proposed. Each functional has its own relaxations. Against measurements, the static permittivity of stress-free cells in r²SCAN+rVV10 had errors of −31 to +145% (8 values) in HfO2 and its alloys and −11 to +27% (6 values) in ZrO2 and its alloys."], "members": [{"member": "Nb", "r²SCAN+rVV10": 21.6, "r²SCAN": 22.3, "PBEsol": 22.9, "LDA": 21.7, "HSE06": 21.5}, {"member": "Ta", "r²SCAN+rVV10": 21.4, "r²SCAN": 22.1, "PBEsol": 22.7, "LDA": 21.5, "HSE06": 21.2}, {"member": "V", "r²SCAN+rVV10": 22.2, "r²SCAN": 22.7, "PBEsol": 24.0, "LDA": 22.2, "HSE06": 21.6}], "agreement": {"margin": 0.2, "all methods": {"on_each_member's_sign": {"agree": 3, "disagree": 0}, "on_each_pair's_order": {"agree": 1, "disagree": 0, "too_close_to_tell": 2}}, "r²SCAN against r²SCAN+rVV10": {"on_each_member's_sign": {"agree": 3, "disagree": 0}, "on_each_pair's_order": {"agree": 2, "disagree": 0, "too_close_to_tell": 1}, "mean_difference": 0.633, "mean_absolute_difference_as_percent_of_the_mean_size": 2.9, "mean_absolute_difference_in_changes_between_members_as_percent_of_their_mean_size": 25.0}, "PBEsol against r²SCAN+rVV10": {"on_each_member's_sign": {"agree": 3, "disagree": 0}, "on_each_pair's_order": {"agree": 2, "disagree": 0, "too_close_to_tell": 1}, "mean_difference": 1.47, "mean_absolute_difference_as_percent_of_the_mean_size": 6.7, "mean_absolute_difference_in_changes_between_members_as_percent_of_their_mean_size": 62.5}, "LDA against r²SCAN+rVV10": {"on_each_member's_sign": {"agree": 3, "disagree": 0}, "on_each_pair's_order": {"agree": 2, "disagree": 0, "too_close_to_tell": 1}, "mean_difference": 0.0667, "mean_absolute_difference_as_percent_of_the_mean_size": 0.3, "mean_absolute_difference_in_changes_between_members_as_percent_of_their_mean_size": 12.5}, "HSE06 against r²SCAN+rVV10": {"on_each_member's_sign": {"agree": 3, "disagree": 0}, "on_each_pair's_order": {"agree": 1, "disagree": 0, "too_close_to_tell": 2}, "mean_difference": -0.3, "mean_absolute_difference_as_percent_of_the_mean_size": 1.4, "mean_absolute_difference_in_changes_between_members_as_percent_of_their_mean_size": 62.5}}}, {"quantity": "the polar phase's e33, in C/m²", "methods_and_checks": ["DFT, for one domain at 0 K, from structures that the learned potential PET-MAD proposed. Each functional has its own relaxations. Signs are for an axis along the polarisation, as counted from the fluorite structure. This quantity wasn't checked against measurements in HfO2 or ZrO2."], "members": [{"member": "Nb", "r²SCAN+rVV10": -1.38, "r²SCAN": -1.27, "PBEsol": -1.31, "LDA": -1.43, "HSE06": -1.31}, {"member": "Ta", "r²SCAN+rVV10": -1.36, "r²SCAN": -1.25, "PBEsol": -1.29, "LDA": -1.42, "HSE06": -1.28}, {"member": "V", "r²SCAN+rVV10": -1.65, "r²SCAN": -1.41, "PBEsol": -1.72, "LDA": -1.67, "HSE06": -1.37}], "agreement": {"margin": 0.015, "all methods": {"on_each_member's_sign": {"agree": 3, "disagree": 0}, "on_each_pair's_order": {"agree": 2, "disagree": 0, "too_close_to_tell": 1}}, "r²SCAN against r²SCAN+rVV10": {"on_each_member's_sign": {"agree": 3, "disagree": 0}, "on_each_pair's_order": {"agree": 3, "disagree": 0}, "mean_difference": 0.153, "mean_absolute_difference_as_percent_of_the_mean_size": 10.5, "mean_absolute_difference_in_changes_between_members_as_percent_of_their_mean_size": 44.8}, "PBEsol against r²SCAN+rVV10": {"on_each_member's_sign": {"agree": 3, "disagree": 0}, "on_each_pair's_order": {"agree": 3, "disagree": 0}, "mean_difference": 0.0233, "mean_absolute_difference_as_percent_of_the_mean_size": 4.8, "mean_absolute_difference_in_changes_between_members_as_percent_of_their_mean_size": 48.3}, "LDA against r²SCAN+rVV10": {"on_each_member's_sign": {"agree": 3, "disagree": 0}, "on_each_pair's_order": {"agree": 2, "disagree": 0, "too_close_to_tell": 1}, "mean_difference": -0.0433, "mean_absolute_difference_as_percent_of_the_mean_size": 3.0, "mean_absolute_difference_in_changes_between_members_as_percent_of_their_mean_size": 13.8}, "HSE06 against r²SCAN+rVV10": {"on_each_member's_sign": {"agree": 3, "disagree": 0}, "on_each_pair's_order": {"agree": 3, "disagree": 0}, "mean_difference": 0.143, "mean_absolute_difference_as_percent_of_the_mean_size": 9.8, "mean_absolute_difference_in_changes_between_members_as_percent_of_their_mean_size": 72.4}}}, {"quantity": "the polar phase's d33 with its plane clamped, in pm/V", "methods_and_checks": ["DFT, for one domain at 0 K, from structures that the learned potential PET-MAD proposed. Each functional has its own relaxations. Signs are for an axis along the polarisation, as counted from the fluorite structure. This quantity wasn't checked against measurements in HfO2 or ZrO2."], "members": [{"member": "Nb", "r²SCAN+rVV10": -3.36, "r²SCAN": -3.08, "PBEsol": -3.34, "LDA": -3.51, "HSE06": -3.14}, {"member": "Ta", "r²SCAN+rVV10": -3.3, "r²SCAN": -3.02, "PBEsol": -3.28, "LDA": -3.46, "HSE06": -3.05}, {"member": "V", "r²SCAN+rVV10": -4.28, "r²SCAN": -3.54, "PBEsol": -4.83, "LDA": -4.3, "HSE06": -3.38}], "agreement": {"margin": 0.05, "all methods": {"on_each_member's_sign": {"agree": 3, "disagree": 0}, "on_each_pair's_order": {"agree": 2, "disagree": 0, "too_close_to_tell": 1}}, "r²SCAN against r²SCAN+rVV10": {"on_each_member's_sign": {"agree": 3, "disagree": 0}, "on_each_pair's_order": {"agree": 3, "disagree": 0}, "mean_difference": 0.433, "mean_absolute_difference_as_percent_of_the_mean_size": 11.9, "mean_absolute_difference_in_changes_between_members_as_percent_of_their_mean_size": 46.9}, "PBEsol against r²SCAN+rVV10": {"on_each_member's_sign": {"agree": 3, "disagree": 0}, "on_each_pair's_order": {"agree": 3, "disagree": 0}, "mean_difference": -0.17, "mean_absolute_difference_as_percent_of_the_mean_size": 5.4, "mean_absolute_difference_in_changes_between_members_as_percent_of_their_mean_size": 58.2}, "LDA against r²SCAN+rVV10": {"on_each_member's_sign": {"agree": 3, "disagree": 0}, "on_each_pair's_order": {"agree": 2, "disagree": 0, "too_close_to_tell": 1}, "mean_difference": -0.11, "mean_absolute_difference_as_percent_of_the_mean_size": 3.0, "mean_absolute_difference_in_changes_between_members_as_percent_of_their_mean_size": 14.3}, "HSE06 against r²SCAN+rVV10": {"on_each_member's_sign": {"agree": 3, "disagree": 0}, "on_each_pair's_order": {"agree": 3, "disagree": 0}, "mean_difference": 0.457, "mean_absolute_difference_as_percent_of_the_mean_size": 12.5, "mean_absolute_difference_in_changes_between_members_as_percent_of_their_mean_size": 69.4}}}, {"quantity": "the tetragonal phase's mean static permittivity", "methods_and_checks": ["DFT, for one domain at 0 K, from structures that the learned potential PET-MAD proposed. Each functional has its own relaxations. Against measurements, the static permittivity of stress-free cells in r²SCAN+rVV10 had errors of −31 to +145% (8 values) in HfO2 and its alloys and −11 to +27% (6 values) in ZrO2 and its alloys."], "members": [{"member": "Nb", "note": "In r²SCAN and HSE06 the tetragonal cell has distorted with the cell's own period, and only 48% of the Hf and Zr that could have eight bonds keep them. That can halve its permittivity. The other methods are in a less distorted form.", "r²SCAN+rVV10": 78.3, "r²SCAN": 29.8, "PBEsol": 84.6, "LDA": 55.3, "HSE06": 27.8}, {"member": "Ta", "note": "In r²SCAN+rVV10, r²SCAN, PBEsol and HSE06 the tetragonal cell has distorted with the cell's own period, and only 26 to 48% of the Hf and Zr that could have eight bonds keep them. That can halve its permittivity. The other methods are in a less distorted form. In r²SCAN+rVV10 the tetragonal cell would deform if it were wholly free, so its permittivity is only that of a held cell. The other methods weren't tested for that. The tetragonal phase's atoms moved further after its cell was relaxed, which leaves a stress of 0.9 GPa in r²SCAN+rVV10.", "PBEsol": 29.3, "LDA": 58.0, "HSE06": 26.4}, {"member": "V", "note": "In every method the tetragonal cell has distorted with the cell's own period, and only 32 to 48% of the Hf and Zr that could have eight bonds keep them. That can halve its permittivity.", "r²SCAN+rVV10": 29.2, "r²SCAN": 29.2, "PBEsol": 29.5, "LDA": 28.9, "HSE06": 27.2}]}, {"quantity": "the monoclinic phase's mean static permittivity", "methods_and_checks": ["DFT, for one domain at 0 K, from structures that the learned potential PET-MAD proposed. Each functional has its own relaxations. Against measurements, the static permittivity of stress-free cells in r²SCAN+rVV10 had errors of −31 to +145% (8 values) in HfO2 and its alloys and −11 to +27% (6 values) in ZrO2 and its alloys."], "members": [{"member": "Nb", "r²SCAN+rVV10": 17.8, "r²SCAN": 18.2, "PBEsol": 18.8, "LDA": 17.9, "HSE06": 17.5}, {"member": "Ta", "r²SCAN+rVV10": 17.7, "r²SCAN": 18.0, "PBEsol": 18.6, "LDA": 17.8, "HSE06": 17.3}, {"member": "V", "r²SCAN+rVV10": 17.9, "r²SCAN": 18.3, "PBEsol": 18.9, "LDA": 18.1, "HSE06": 17.5}], "agreement": {"margin": 0.2, "all methods": {"on_each_member's_sign": {"agree": 3, "disagree": 0}, "on_each_pair's_order": {"agree": 0, "disagree": 0, "too_close_to_tell": 3}}, "r²SCAN against r²SCAN+rVV10": {"on_each_member's_sign": {"agree": 3, "disagree": 0}, "on_each_pair's_order": {"agree": 0, "disagree": 0, "too_close_to_tell": 3}, "mean_difference": 0.367, "mean_absolute_difference_as_percent_of_the_mean_size": 2.1, "mean_absolute_difference_in_changes_between_members_as_percent_of_their_mean_size": null}, "PBEsol against r²SCAN+rVV10": {"on_each_member's_sign": {"agree": 3, "disagree": 0}, "on_each_pair's_order": {"agree": 0, "disagree": 0, "too_close_to_tell": 3}, "mean_difference": 0.967, "mean_absolute_difference_as_percent_of_the_mean_size": 5.4, "mean_absolute_difference_in_changes_between_members_as_percent_of_their_mean_size": null}, "LDA against r²SCAN+rVV10": {"on_each_member's_sign": {"agree": 3, "disagree": 0}, "on_each_pair's_order": {"agree": 0, "disagree": 0, "too_close_to_tell": 3}, "mean_difference": 0.133, "mean_absolute_difference_as_percent_of_the_mean_size": 0.7, "mean_absolute_difference_in_changes_between_members_as_percent_of_their_mean_size": null}, "HSE06 against r²SCAN+rVV10": {"on_each_member's_sign": {"agree": 3, "disagree": 0}, "on_each_pair's_order": {"agree": 0, "disagree": 0, "too_close_to_tell": 3}, "mean_difference": -0.367, "mean_absolute_difference_as_percent_of_the_mean_size": 2.1, "mean_absolute_difference_in_changes_between_members_as_percent_of_their_mean_size": null}}}]}